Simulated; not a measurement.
{"formula": "La3AlS6", "space_group": "Cmc2_1", "property": "electric field gradients and quadrupole couplings", "method": {"name": "r²SCAN+rVV10", "program": "dft", "known_error": "In our tests on 74 crystals, 83 quadrupole couplings of various elements lay typically 10% from the measured ones, and within 25% four times in five, though small ones can be far off."}, "notes": ["The gradients are for atoms at rest. Vzz is the tensor's principal value of largest size. A coupling is the size of eQVzz/h, for the isotope's tabulated quadrupole moment Q (Stone, IAEA, INDC(NDS)-0833, 2021). A site's number counts its element's sites in the structure's order.", "The remaining notes are on the crystal's structure and ground state.", "The gap in r²SCAN+rVV10 is typically 20 to 30% too narrow, by our tests."], "caution": "Some of these results are doubtful; see the notes after them.", "structure": {"cell": {"a": 11.137, "b": 13.865, "c": 6.699}, "sites": [["La", "4a", 0, 0.1043, 0], ["La", "8b", 0.1857, 0.3983, 0.07], ["Al", "4a", 0, 0.3037, 0.6166], ["S", "4a", 0, 0.2841, 0.2827], ["S", "4a", 0, 0.4567, 0.744], ["S", "8b", 0.1596, 0.2391, 0.7747], ["S", "8b", 0.1606, 0.0219, 0.2862]], "relaxed_in": "r²SCAN+rVV10", "starting_structure": "a calculated one from the Open Quantum Materials Database"}, "values": {"sites": {"La1": {"Vzz_1e21_V_per_m2": 4.22, "asymmetry": 0.2, "isotope": "139La", "quadrupole_coupling_size_MHz": 21.0, "highest_NQR_line_MHz": 4.48}, "La2": {"Vzz_1e21_V_per_m2": -7.48, "asymmetry": 0.64, "isotope": "139La", "quadrupole_coupling_size_MHz": 37.3, "highest_NQR_line_MHz": 7.64}, "Al": {"Vzz_1e21_V_per_m2": -0.67, "asymmetry": 0.84, "Vzz_axis": "towards a neighbouring S", "isotope": "27Al", "quadrupole_coupling_size_MHz": 2.38, "highest_NQR_line_MHz": 0.648}, "S1": {"Vzz_1e21_V_per_m2": 6.75, "asymmetry": 0.15, "isotope": "33S", "quadrupole_coupling_size_MHz": 11.3, "highest_NQR_line_MHz": 5.69}, "S2": {"Vzz_1e21_V_per_m2": 2.88, "asymmetry": 0.25, "isotope": "33S", "quadrupole_coupling_size_MHz": 4.83, "highest_NQR_line_MHz": 2.44}, "S3": {"Vzz_1e21_V_per_m2": 4.07, "asymmetry": 0.45, "isotope": "33S", "quadrupole_coupling_size_MHz": 6.83, "highest_NQR_line_MHz": 3.53}, "S4": {"Vzz_1e21_V_per_m2": -1.29, "asymmetry": 0.37, "isotope": "33S", "quadrupole_coupling_size_MHz": 2.16, "highest_NQR_line_MHz": 1.1}}}, "ground_state": {"method": "r²SCAN+rVV10", "program": "dft", "energy_above_hull_meV_per_atom": 18, "magnetic_order": "none"}, "notes_on_the_results": {"notes": ["By Löwdin's projections, Al's p orbital along the axis of Vzz holds 0.58 electrons, and the two across it 0.54 each on average. These counts move charge from anions to cations, so they compare only between sites with like neighbours, and to about 0.03 electron. In our tests an imbalance of under 0.2 electron followed the gradient poorly.", "Where the asymmetry is near 1, Vzz's sign and axis say little."]}, "run_times": {"this_property": ["r²SCAN+rVV10 single point with electric field gradients (20 atoms, 90 k-points): 17 s on 16 vCPUs (AMD EPYC).", "r²SCAN+rVV10 single point (20 atoms, 90 k-points): 25 s on 16 vCPUs (AMD EPYC).", "Together these used 11 vCPU-minutes."]}}